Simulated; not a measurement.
{"formula": "Cm6WO12", "space_group": "R-3", "property": "band gap", "method": {"name": "HSE06, without phonons or spin–orbit coupling, but for the values that name the coupling", "program": "dft", "known_error": "We have no test on such magnets, and in our tests on four magnetic dioxides of actinides HSE06 missed the measured gap by 0.3 eV on average."}, "notes": ["HSE06's band edges were sought on its k-mesh, at points where the ground state's bands lie at or near their edges, and where its own levels pointed to a narrower gap. So a place that symmetry doesn't fix is usually taken from those bands, and is only rough.", "That is with the moments along c, and is only an estimate, since a magnet's band edges may be other states in the two methods.", "Coordinates of k are in the reciprocal axes of the conventional cell.", "The remaining notes are on the crystal's structure and ground state.", "Nearly all the compounds of Cm from which the hull is built are copies of like elements' compounds, so a missing competing phase is likelier than usual.", "r²SCAN can choose the wrong magnetic order, or give one to a crystal that really has none."], "structure": {"cell": {"a": 10.066, "c": 9.625}, "sites": [["Cm", "18f", 0.0464, 0.2571, 0.6457], ["W", "3a", 0, 0, 0], ["O", "18f", 0.0369, 0.2243, 0.4021], ["O", "18f", 0.0382, 0.1781, 0.8906]], "relaxed_in": "r²SCAN", "starting_structure": "a guess, made by putting other elements into another crystal's structure, with its cell estimated from like compounds, by learned potentials and a fit to DFT's volumes"}, "values": {"band_gap_eV": 3.36, "gap_type": "indirect", "valence_top_at": "near k = (0, 0, 0.43)", "conduction_bottom_at": "zone-boundary point k = (0.5, 0.5, 0)", "least_direct_gap_eV": 3.45, "least_direct_gap_at": "near k = (0, 0, 0.82)", "band_gap_with_spin_orbit_eV": 2.87}, "ground_state": {"method": "r²SCAN", "program": "dft", "energy_above_hull_meV_per_atom": 0, "band_gap_eV": 2.06, "band_gap_with_spin_orbit_eV": 1.57, "magnetic_order": "antiferromagnetic"}, "notes_on_the_results": {"notes": ["The gap with spin–orbit coupling is HSE06's, less the 0.49 eV that the coupling takes from the gap in r²SCAN on this structure."]}, "run_times": {"this_property": ["HSE06 single point with band energies (19 atoms, 28 k-points, bands at 5 k-points, spin-polarised): 7.8 min on 16 vCPUs (Intel Xeon)."]}}